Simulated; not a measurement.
{"material": "amorphous SiO₂/largely crystalline HfO₂ with an oxide layer of 75% Gd and 25% In", "family": "dipole layers between amorphous silica and largely crystalline hafnia", "design": {"dopant": "Gd", "codopant": "In", "share": 25}, "added_cations_1e14_per_cm2": {"Gd": 5.44, "In": 1.81}, "method": "Learned potentials made this structure. NEP89 quenched the two films, and PET-MAD relaxed them, and then, with every mass set to 25 u, melted the middle of the stack at 5000 K, held it at 3200 K for 4.5 ps, cooled it to 1400 K in 9 ps and then to 100 K, and relaxed it. r²SCAN in VASP at 420 eV (PAW, Γ point, dipole correction) then relaxed it for up to 12 steps, towards 0.12 eV/Å. Atoms tagged 0 stayed where the potentials put them, and those tagged 2 moved as one body. A threshold shift is the vacuum step of a blank, which is the same stack with a layer of HfO₂, less this stack's. The learned potential is poor for open 4f shells, so it melted Y in place of Gd, and only the DFT relaxation tells the two apart. There Gd is trivalent, with its 4f electrons held in the core, so their levels are left out of the gap. Our DFT code has no PAW file of Eu, Gd or Yb with 4f in the core, so VASP calculated these cells. The undoped ones are our DFT code's.", "check_against_measurements": "This method missed its check: for six elements, differences between mean shifts were 0.32 V off, where 0.25 was allowed and predicting no change gives 0.44. That supports a large change's direction, and not its size. The other quantities are unchecked. Measured with Gd alone, in other stacks: about −0.35 V from a cap of unknown dose, though +0.11 V without the gate's silicon overlayer (Caraveo-Frescas et al., Applied Physics Letters, 2012). No measured shift was compared for In.", "limits": "There is no silicon channel, gate metal or fixed charge, and the layer was put at the interface by hand. The potentials have no explicit long-range electrostatics. PET-MAD's energies favour large dipoles more than r²SCAN's do, so it probably exaggerates differences between layers. The slab's free faces can set its gap. The melt's height is fixed by an assumed volume for each oxide, which the added thickness mostly repeats.", "note": "This is one small glass. Its step scatters from glass to glass by 0.6 to 1.2 V, depending on the layer, so only the mean of many is a prediction. A state's shares are of its weight inside VASP's PAW spheres, and another division would give other shares.", "zero_of_the_shifts": "The blank only adds HfO₂ to HfO₂, which should shift nothing, yet its vacuum step lies 0.26 ± 0.05 V from that of the stack with no layer, for an unknown cause. So the zero of these shifts is unsure by about that much, and those from the blank were mostly more negative than the measured ones.", "threshold_shift_of_all_cells_V": {"mean": -0.324, "standard_error": 0.075, "cells": 127, "mean_from_the_stack_with_no_layer": -0.064}, "r2SCAN": {"vacuum_step_hafnia_less_silica_eV": -1.284, "slab_gap_eV": 3.794, "highest_filled_state_shares": {"Si": 0.0, "O": 0.9, "Hf": 0.03, "Gd": 0.07, "In": 0.0}, "lowest_empty_state_shares": {"Si": 0.05, "O": 0.4, "Hf": 0.13, "Gd": 0.07, "In": 0.35}, "threshold_shift_V": -0.798, "largest_force_left_eV_per_angstrom": 0.113, "dopants": {"Gd": {"effective_coordination_number": 5.01, "oxygen_bond_angstrom": 2.273, "share_of_its_oxygens_on_Si": 0.29, "share_of_its_oxygens_on_Hf": 0.75}, "In": {"effective_coordination_number": 4.28, "oxygen_bond_angstrom": 2.098, "share_of_its_oxygens_on_Si": 0.3, "share_of_its_oxygens_on_Hf": 0.5}}, "Si_O_Si_bridges": 43, "oxygens_on_one_Si": 10, "O_O_bonds": 0}, "structure_from_the_learned_potentials": {"cell_angstrom": [10.5, 10.5, 29.0], "elements": "Si Si Si O O Si O Si O O O O O Si O Si O Si O O O Si O O Si O O O O O Si Si Si O Si Si O Si O O O O Si O Si O O O O O Si Si O O O Si Si O O O Si O O Si O O O O O O O O Hf O O O Hf O O O O O O O O O O O Hf Hf O O O O Hf O Hf Hf Hf Hf Hf O O O O Hf O Hf O Hf Hf O O O O Hf O O Hf O Hf Hf Hf O O Hf Hf O Hf Hf O O O O Hf O O O O O O O O O O Gd O Gd O Gd In O O O In O Gd Gd O Gd O O O O", "tags": "10000010011110101010001000001111110011000001101000111111111011110110100012221221221222211111122111212121121212221121112221122111221221211122122111111111111111111111", "positions_angstrom": [[6.011, 7.155, 12.878], [4.351, 6.326, 8.744], [2.448, 8.462, 7.895], [2.838, 4.144, 6.055], [7.627, 9.33, 5.197], [5.653, 1.527, 7.644], [5.268, 0.618, 8.887], [7.677, 0.293, 5.892], [6.146, 0.677, 6.325], [2.596, 5.914, 12.693], [9.015, 5.24, 12.004], [3.853, 6.256, 10.291], [2.498, 9.623, 12.786], [7.079, 5.138, 5.997], [9.338, 1.864, 12.055], [1.261, 4.443, 6.305], [1.329, 3.473, 10.382], [0.442, 7.311, 6.246], [4.209, 10.0, 10.931], [1.574, 8.473, 6.512], [0.241, 3.421, 5.504], [9.214, 2.897, 5.82], [7.008, 3.854, 10.978], [8.537, 1.519, 5.161], [8.112, 7.9, 5.827], [5.745, 7.101, 8.586], [7.882, 7.853, 7.448], [10.353, 6.924, 7.696], [9.377, 4.058, 9.654], [0.544, 0.08, 11.128], [0.162, 7.35, 9.254], [9.485, 0.624, 11.069], [8.732, 8.244, 11.567], [0.607, 5.971, 10.028], [7.291, 6.694, 8.437], [4.309, 4.074, 6.733], [4.778, 8.224, 12.777], [4.727, 1.373, 14.784], [3.362, 9.729, 8.243], [4.557, 2.524, 7.046], [8.149, 4.062, 5.436], [8.451, 0.153, 7.309], [8.473, 1.536, 8.178], [8.576, 9.891, 11.71], [3.869, 0.186, 9.501], [7.405, 5.312, 7.589], [1.41, 8.37, 9.159], [3.285, 7.091, 7.809], [7.002, 2.208, 8.248], [9.685, 7.836, 5.393], [4.108, 9.668, 12.526], [8.288, 4.784, 10.659], [7.854, 6.173, 9.845], [5.295, 5.684, 12.407], [3.409, 1.217, 15.818], [1.465, 0.34, 12.446], [2.62, 2.663, 10.92], [9.075, 1.052, 9.589], [0.333, 3.907, 13.955], [4.376, 4.826, 8.168], [3.764, 5.436, 11.702], [7.214, 7.703, 11.907], [3.714, 3.808, 11.354], [0.428, 4.428, 9.435], [0.984, 4.418, 7.924], [3.043, 1.571, 9.773], [0.518, 2.224, 15.746], [9.368, 2.627, 7.418], [4.968, 2.784, 14.055], [7.318, 6.586, 5.263], [1.026, 5.926, 5.667], [5.529, 4.662, 5.808], [1.099, 9.842, 19.648], [3.834, 6.47, 22.017], [6.321, 1.223, 23.776], [3.834, 9.969, 22.018], [6.455, 3.095, 19.692], [6.364, 6.47, 21.819], [1.116, 6.466, 21.84], [5.116, 4.64, 20.102], [6.32, 4.721, 23.773], [3.522, 1.216, 23.837], [4.258, 8.074, 16.325], [8.761, 8.218, 23.839], [1.076, 4.716, 23.796], [6.321, 8.226, 23.769], [9.091, 2.963, 22.024], [7.471, 8.158, 19.192], [6.39, 9.673, 19.729], [3.743, 8.324, 18.311], [5.084, 8.257, 20.161], [10.421, 4.705, 20.238], [0.54, 6.146, 15.224], [6.363, 9.977, 21.815], [2.373, 6.467, 23.419], [0.114, 9.838, 17.924], [1.124, 6.601, 19.67], [1.276, 3.103, 19.695], [10.208, 1.214, 22.319], [9.018, 4.623, 18.458], [7.614, 9.968, 23.404], [2.44, 8.246, 19.925], [1.118, 9.968, 21.838], [7.673, 4.76, 20.059], [5.332, 3.1, 17.9], [2.373, 2.965, 23.419], [9.072, 4.215, 16.439], [10.206, 4.714, 22.322], [2.414, 4.964, 19.586], [7.614, 6.467, 23.406], [2.373, 9.967, 23.42], [9.09, 9.966, 22.022], [10.424, 8.254, 20.23], [2.976, 2.554, 18.636], [6.366, 2.966, 21.816], [4.354, 1.199, 17.734], [2.766, 10.327, 18.209], [7.999, 2.68, 18.498], [7.614, 2.964, 23.405], [3.521, 8.217, 23.836], [4.952, 4.719, 22.3], [3.798, 4.544, 18.219], [6.469, 6.365, 19.59], [1.118, 2.961, 21.837], [3.836, 2.968, 22.02], [9.746, 2.241, 13.961], [0.582, 4.211, 16.045], [0.865, 8.848, 15.442], [4.951, 8.221, 22.298], [4.953, 1.219, 22.299], [9.74, 7.85, 12.771], [1.077, 8.218, 23.796], [8.76, 4.714, 23.837], [6.476, 6.894, 14.371], [10.207, 8.217, 22.322], [8.456, 8.327, 16.044], [0.446, 1.25, 20.119], [0.354, 3.565, 18.051], [1.077, 1.219, 23.796], [8.763, 1.214, 23.838], [7.337, 5.838, 17.81], [9.091, 6.466, 22.027], [3.52, 4.718, 23.834], [5.55, 1.21, 19.949], [2.276, 1.748, 12.227], [0.327, 5.823, 12.97], [9.481, 8.063, 10.118], [2.52, 6.986, 15.569], [8.824, 0.826, 15.208], [1.333, 0.351, 16.289], [6.425, 3.643, 12.89], [10.152, 6.327, 18.263], [0.51, 0.465, 13.74], [7.894, 3.108, 14.205], [10.236, 7.933, 17.026], [4.802, 6.441, 18.284], [9.422, 9.362, 14.402], [7.674, 2.354, 16.286], [5.331, 9.861, 18.065], [6.541, 7.407, 16.432], [2.001, 7.339, 17.691], [4.736, 0.214, 13.605], [5.791, 1.166, 16.035], [2.676, 4.836, 16.557]]}, "structure_after_r2SCAN": {"cell_angstrom": [10.5, 10.5, 29.0], "elements": "Si Si Si O O Si O Si O O O O O Si O Si O Si O O O Si O O Si O O O O O Si Si Si O Si Si O Si O O O O Si O Si O O O O O Si Si O O O Si Si O O O Si O O Si O O O O O O O O Hf O O O Hf O O O O O O O O O O O Hf Hf O O O O Hf O Hf Hf Hf Hf Hf O O O O Hf O Hf O Hf Hf O O O O Hf O O Hf O Hf Hf Hf O O Hf Hf O Hf Hf O O O O Hf O O O O O O O O O O Gd O Gd O Gd In O O O In O Gd Gd O Gd O O O O", "tags": "10000010011110101010001000001111110011000001101000111111111011110110100012221221221222211111122111212121121212221121112221122111221221211122122111111111111111111111", "positions_angstrom": [[6.042, 7.226, 12.766], [4.351, 6.326, 8.744], [2.448, 8.462, 7.895], [2.838, 4.144, 6.055], [7.627, 9.33, 5.197], [5.653, 1.527, 7.644], [5.302, 0.584, 8.869], [7.677, 0.293, 5.892], [6.146, 0.677, 6.325], [2.683, 6.021, 12.714], [8.944, 5.224, 11.979], [3.822, 6.314, 10.272], [2.55, 9.719, 12.77], [7.079, 5.138, 5.997], [9.406, 1.98, 12.015], [1.261, 4.443, 6.305], [1.369, 3.516, 10.364], [0.442, 7.311, 6.246], [4.216, 9.992, 10.875], [1.574, 8.473, 6.512], [0.241, 3.421, 5.504], [9.214, 2.897, 5.82], [6.984, 3.877, 10.801], [8.537, 1.519, 5.161], [8.112, 7.9, 5.827], [5.745, 7.101, 8.586], [7.882, 7.853, 7.448], [10.353, 6.924, 7.696], [9.402, 4.066, 9.62], [0.59, 0.158, 11.101], [0.142, 7.388, 9.242], [9.536, 0.723, 11.053], [8.687, 8.365, 11.48], [0.57, 6.008, 10.046], [7.291, 6.694, 8.437], [4.309, 4.074, 6.733], [4.759, 8.249, 12.766], [4.859, 1.456, 14.633], [3.362, 9.729, 8.243], [4.557, 2.524, 7.046], [8.149, 4.062, 5.436], [8.451, 0.153, 7.309], [8.473, 1.536, 8.178], [8.594, 10.012, 11.686], [3.883, 0.203, 9.466], [7.405, 5.312, 7.589], [1.416, 8.373, 9.161], [3.285, 7.091, 7.809], [7.002, 2.208, 8.248], [9.685, 7.836, 5.393], [4.153, 9.716, 12.47], [8.293, 4.794, 10.589], [7.928, 6.218, 9.816], [5.353, 5.752, 12.306], [3.552, 1.339, 15.649], [1.531, 0.439, 12.4], [2.688, 2.727, 10.867], [9.119, 1.082, 9.565], [0.474, 4.069, 13.798], [4.376, 4.826, 8.168], [3.8, 5.502, 11.684], [7.148, 7.852, 11.732], [3.748, 3.888, 11.314], [0.444, 4.456, 9.432], [0.984, 4.418, 7.924], [3.109, 1.627, 9.724], [0.728, 2.4, 15.548], [9.368, 2.627, 7.418], [5.104, 2.88, 13.933], [7.318, 6.586, 5.263], [1.026, 5.926, 5.667], [5.529, 4.662, 5.808], [1.288, 9.988, 19.382], [4.064, 6.629, 21.738], [6.552, 1.382, 23.497], [4.064, 10.128, 21.74], [6.653, 3.261, 19.449], [6.594, 6.629, 21.54], [1.347, 6.625, 21.561], [5.318, 4.801, 19.829], [6.551, 4.88, 23.494], [3.752, 1.375, 23.558], [4.385, 8.272, 16.076], [8.991, 8.377, 23.56], [1.306, 4.875, 23.517], [6.551, 8.385, 23.49], [9.321, 3.122, 21.746], [7.615, 8.281, 18.866], [6.585, 9.804, 19.458], [3.903, 8.459, 18.055], [5.293, 8.397, 19.914], [10.645, 4.845, 19.986], [0.644, 6.304, 15.105], [6.593, 10.136, 21.536], [2.603, 6.626, 23.141], [0.295, 9.913, 17.689], [1.328, 6.757, 19.405], [1.516, 3.259, 19.449], [10.439, 1.374, 22.04], [9.23, 4.746, 18.26], [7.844, 10.127, 23.125], [2.633, 8.381, 19.669], [1.348, 10.127, 21.56], [7.872, 4.922, 19.844], [5.572, 3.246, 17.619], [2.603, 3.124, 23.14], [9.292, 4.334, 16.25], [10.436, 4.874, 22.043], [2.622, 5.132, 19.286], [7.844, 6.626, 23.127], [2.603, 10.126, 23.141], [9.32, 10.125, 21.744], [10.631, 8.393, 19.972], [3.214, 2.73, 18.408], [6.596, 3.125, 21.538], [4.533, 1.316, 17.558], [2.949, 10.482, 18.023], [8.226, 2.829, 18.343], [7.844, 3.123, 23.126], [3.751, 8.376, 23.557], [5.182, 4.878, 22.021], [4.009, 4.705, 17.946], [6.662, 6.5, 19.344], [1.348, 3.12, 21.558], [4.067, 3.127, 21.742], [9.842, 2.44, 13.905], [0.798, 4.364, 15.869], [0.978, 8.972, 15.142], [5.181, 8.38, 22.019], [5.184, 1.378, 22.02], [9.647, 7.925, 12.693], [1.307, 8.377, 23.518], [8.99, 4.873, 23.558], [6.597, 6.951, 14.217], [10.437, 8.376, 22.043], [8.586, 8.477, 15.899], [0.672, 1.405, 19.845], [0.581, 3.708, 17.834], [1.308, 1.378, 23.518], [8.994, 1.373, 23.559], [7.507, 5.894, 17.589], [9.321, 6.626, 21.748], [3.75, 4.878, 23.556], [5.733, 1.364, 19.661], [2.383, 1.809, 12.172], [0.319, 5.969, 12.835], [9.467, 8.164, 10.053], [2.712, 7.145, 15.197], [8.93, 1.074, 15.156], [1.468, 0.476, 16.065], [6.541, 3.752, 12.754], [10.344, 6.438, 18.04], [0.582, 0.64, 13.675], [8.006, 3.326, 14.079], [10.441, 7.988, 16.732], [5.007, 6.603, 18.004], [9.427, 9.575, 14.263], [7.667, 2.625, 16.152], [5.489, 9.974, 17.838], [6.673, 7.55, 16.283], [2.179, 7.492, 17.424], [4.859, 0.29, 13.459], [5.926, 1.202, 15.859], [2.896, 5.004, 16.306]]}, "run_times": ["melt and quench of 2 cells with the learned potential PET-MAD, 64 runs (164 atoms): 2,525 to 8,018 s each on 4 vCPUs (AMD EPYC, Intel Xeon).", "r²SCAN relaxation in VASP, 128 runs (164 atoms): 1,011 to 12,956 s each on 16 vCPUs (AMD EPYC, Intel Xeon).", "HSE06 single point in VASP, 4 runs (164 atoms): 1,352 to 2,880 s each on 16 vCPUs (AMD EPYC)."]}